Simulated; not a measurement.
{"formula": "AuGaSn3", "space_group": "C2/c", "property": "Mössbauer parameters", "of": {"nucleus": "197Au"}, "method": {"name": "r²SCAN", "program": "dft", "known_error": "Those of linear gold(I) were 11 to 38% too small, and those of square-planar gold(III) up to 1.9 mm/s off, most of all where the measured one is near zero."}, "notes": ["Spin–orbit coupling is left out, which can move the gradients at and beside Au and Sn. In our tests it moved some heavy elements' by next to nothing, and Bi's in Bi₂Se₃ by over half.", "Where the asymmetry is near 1, the signs and Vzz's axis say little.", "The line was fitted to shifts from −1.47 to +2.45 mm/s, so one outside that range may be further off.", "The remaining notes are on the crystal's structure and ground state.", "r²SCAN puts grey tin, the reference for Sn, about 0.1 eV per atom too far below white tin, the metal (against the real difference in Mehl et al., arXiv:2010.07168). So a metal's formation energy can be about 0.1 eV too high for each Sn atom, as our fit to measured intermetallics also finds, with a wide scatter. That changes its energy above the hull only where elemental Sn is a competing phase."], "caution": "Some of these results are doubtful; see the notes after them.", "values": {"sites": {"Au1": {"isomer_shift_mm_per_s": null, "quadrupole_splitting_mm_per_s": -0.87, "Vzz_1e21_V_per_m2": -7.34, "asymmetry": 0.85, "Vzz_axis": "at 54° to its shortest bond (to Sn)"}, "Au2": {"isomer_shift_mm_per_s": null, "quadrupole_splitting_mm_per_s": 0.4, "Vzz_1e21_V_per_m2": 3.34, "asymmetry": 0.89, "Vzz_axis": "at 52° to its shortest bond (to Ga)"}}}, "structure": {"cell": {"a": 12.166, "b": 6.666, "c": 12.371, "beta": 106.23}, "sites": [["Au", "4c", 0.25, 0.25, 0], ["Au", "4e", 0, 0.2401, 0.25], ["Ga", "8f", 0.1065, 0.0705, 0.6679], ["Sn", "8f", 0.0291, 0.2768, 0.0225], ["Sn", "8f", 0.1529, 0.4269, 0.7928], ["Sn", "8f", 0.218, 0.1192, 0.3917]], "relaxed_in": "r²SCAN", "starting_structure": "a calculated one from the Alexandria database"}, "ground_state": {"method": "r²SCAN", "program": "dft", "energy_above_hull_meV_per_atom": 123, "magnetic_order": "none"}, "notes_on_the_results": {"notes": ["The parameters are for atoms at rest. Velocities are for the γ ray of 77.3 keV. The splitting has the sign of eQVzz, for the ground level's tabulated quadrupole moment Q of +547 mb (Stone, IAEA, INDC(NDS)-0833, 2021). A site's number counts its element's sites in the structure's order.", "At Au1 the isomer shift comes out as +3.97 mm/s.", "At Au2 the isomer shift comes out as +2.84 mm/s.", "At Au2, a coarser mesh of k-points changes the quadrupole splitting by 0.04 mm/s.", "By Löwdin's projections in the DFT code, Au1's d orbitals hold 9.57 electrons, and dxy + dx²−y² − (dxz + dyz)/2 − dz² is +0.03, with z along the axis of Vzz; Au2's d orbitals hold 9.56 electrons, and dxy + dx²−y² − (dxz + dyz)/2 − dz² is −0.02, with z along the axis of Vzz. These counts move charge from anions to cations, so they compare only between sites with like neighbours, and to about 0.03 electron. A positive imbalance makes Vzz more positive, but uneven p orbitals, which aren't counted, often outweigh it.", "The isomer shift is against a source in Pt, from the density at the nucleus by a straight line that is fitted to the measured shifts of 12 sites. It misses those by nearly a fifth of their range, so the shift isn't given as a value."]}, "run_times": {"this_property": ["r²SCAN single point with electric field gradients (20 atoms, 420 k-points): 48 s on 16 vCPUs (Intel Xeon).", "r²SCAN single point with electric field gradients on a coarser k-mesh as a check (20 atoms, 192 k-points): 2.3 min on 4 vCPUs (Intel Xeon).", "r²SCAN single point (20 atoms, 192 k-points): 51 s on 16 vCPUs (Intel Xeon).", "Together these used 36 vCPU-minutes."]}}